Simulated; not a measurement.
{"formula": "Sr(NH2)2", "space_group": "I4_1/amd", "property": "quasiparticle band gap", "method": {"name": "G₀W₀ from r²SCAN, without phonons or spin–orbit coupling, but for the values that name the coupling", "program": "dft", "known_error": "In our tests on 44 semiconductors without heavy atoms, none an oxide, G₀W₀ from r²SCAN missed the measured band gap by 0.15 eV on average, and was more often too wide."}, "notes": ["For the gap with spin–orbit coupling, each band edge is moved as the coupling moves it in r²SCAN.", "Excitons absorb light below this gap: by some tens of meV in a covalent semiconductor, by up to several tenths of an eV in an oxide, and by 1 to 4 eV where molecular ions or separate groups, such as NO₂⁻ or VO₄³⁻, hold them.", "The DFT code gives the quasiparticle levels, and our own scripts extrapolate them in plane waves and k-points and interpolate them onto a denser mesh of k-points.", "Coordinates of k are in the reciprocal axes of the conventional cell."], "structure": {"origin_choice": 2, "cell": {"a": 5.454, "c": 11.074}, "sites": [["Sr", "4a", 0, 0.75, 0.125], ["N", "8e", 0, 0.25, 0.1113], ["H", "16h", 0, 0.1028, 0.5815]], "relaxed_in": "r²SCAN", "starting_structure": "a measured one, of the deuterated compound, from the Crystallography Open Database"}, "values": {"band_gap_eV": 5.22, "gap_type": "indirect", "valence_top_at": "zone-boundary point k = (0, 0, 1)", "conduction_bottom_at": "Γ", "least_direct_gap_eV": 5.37, "least_direct_gap_at": "Γ", "numerical_error_eV": 0.07, "quasiparticle_weight_at_valence_top": 0.79, "quasiparticle_weight_at_conduction_bottom": 0.86, "gap_between_the_same_states_in_r²SCAN_eV": 2.79, "gap_between_the_same_states_with_bare_exchange_eV": 10.8, "band_gap_with_spin_orbit_eV": 5.22, "least_direct_gap_with_spin_orbit_eV": 5.35}, "ground_state": {"method": "r²SCAN", "program": "dft", "energy_above_hull_meV_per_atom": 0, "band_gap_eV": 2.79, "magnetic_order": "none"}, "notes_on_the_results": {"notes": ["On 32 k-points, with the screening and the empty bands cut off at 100 eV, G₀W₀'s gap is an unconverged 4.74 eV. Extrapolating the mesh, from 16 and 32 points, changes that by 0.00 eV. Extrapolating the basis, by runs with harder PAW files and cutoffs of up to 260 eV on a coarser mesh, and by a remainder that is fitted to higher cutoffs in small cells, changes it by +0.47 eV. The numerical error is about ±0.07 eV, mostly from the basis.", "Spin–orbit coupling changes r²SCAN's gap by under 0.02 eV."]}, "run_times": {"this_property": ["G₀W₀@r²SCAN quasiparticle energies with their ground state, 6 runs (14 atoms): from 5 s (4 k-points, 398 bands, 100 eV screening cutoff) to 26 s (4 k-points, 1,592 bands, 260 eV screening cutoff) on 4 vCPUs (Intel Xeon), summing to 1.8 min.", "r²SCAN single point with band energies (14 atoms, 75 k-points, bands at 6 k-points): 6 s on 4 vCPUs (Intel Xeon).", "r²SCAN+SOC single point with band energies (14 atoms, 75 k-points, with a search for the band edges over many further k-points): 6 s on 16 vCPUs (AMD EPYC).", "Together these used 9.2 vCPU-minutes."]}}